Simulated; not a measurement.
{"formula": "Co2TiSn", "space_group": "Fm-3m", "property": "relaxed structure and ground state", "method": {"name": "HSEsol", "program": "dft", "in_general": "The crystal is relaxed with density functional theory in a plane-wave PAW code, using HSEsol, a hybrid of PBEsol with a quarter of exact exchange at short range, with spin. DFT starts from a learned potential's guess (PET-MAD or PET-OMat) where that lies near the starting structure, and from the starting structure too where the guess goes far. A few collinear magnetic orders are tried wherever a moment survives, and the relaxation keeps the starting symmetry unless such an order lowers it. All this is at 0 K, for perfectly ordered crystals, without zero-point energy, spin–orbit coupling, a Hubbard U or long-range dispersion forces. Here r²SCAN relaxes each crystal first and searches its magnetic orders. HSEsol then relaxes it again on a coarser k-mesh, and its energy is corrected to the usual mesh by the change that r²SCAN shows between the two. In HSE06, where we tested it, that leaves an error of about 2 meV per atom in an insulator, and up to 20 in a metal. Where both functionals give a crystal no moments and a gap of over 0.15 eV, and r²SCAN shows that the coarser mesh displaces its structure, that is corrected in the same way.", "caveats": ["In a magnetic alloy or element, HSEsol has several states of the d orbitals, and one of lower symmetry may lie below this one. In our tests in HSE06 one did in four of eight such metals, by 0.04 to 0.21 eV per atom.", "The hcp Co that was compared keeps the crystal's symmetry. In our tests in HSE06, a state of its d orbitals with lower symmetry lay up to 0.11 eV per atom below that, though still above fcc Co.", "HSEsol keeps HSE06's screening length, which HSE06's authors chose partly by its agreement with 13 solids' measured band gaps."]}, "notes": ["In a magnetic alloy or element, HSEsol has several states of the d orbitals, and one of lower symmetry may lie below this one. In our tests in HSE06 one did in four of eight such metals, by 0.04 to 0.21 eV per atom.", "HSEsol began from r²SCAN's result, and ran on a coarser k-mesh. Its energy is corrected to the usual mesh by the change that r²SCAN shows between the two, which in a metal leaves it uncertain by 5 to 20 meV per atom.", "The hcp Co that was compared keeps the crystal's symmetry. In our tests in HSE06, a state of its d orbitals with lower symmetry lay up to 0.11 eV per atom below that, though still above fcc Co."], "structure": {"cell": {"a": 6.018}, "sites": [["Co", "8c", 0.25, 0.25, 0.25], ["Ti", "4a", 0, 0, 0], ["Sn", "4b", 0.5, 0.5, 0.5]], "relaxed_in": "HSEsol", "starting_structure": "a measured one from the Crystallography Open Database", "before_relaxation": {"space_group": "Fm-3m", "cell": {"a": 6.076}, "sites": [["Co", "8c", 0.25, 0.25, 0.25], ["Ti", "4a", 0, 0, 0], ["Sn", "4b", 0.5, 0.5, 0.5]]}}, "values": {"volume_Å3_per_atom": 13.62, "density_g_per_cm3": 8.67, "formation_energy_eV_per_atom": -0.47, "band_gap_eV": 0.0, "magnetic_order": "ferrimagnetic", "net_spin_moment_μB_per_formula_unit": 2.0, "largest_atomic_spin_moment_μB": 1.48}, "measured": ["Measured at an unlisted temperature: a = 6.076 Å (Journal of Magnetism and Magnetic Materials 30, 374, 1983; COD 1525529). The relaxed volume is 2.8% smaller."], "notes_on_the_results": {"notes": ["Relaxed Co₂TiSn: space group Fm-3m, 4 atoms in the primitive cell, 13.62 Å³ per atom, 8.67 g/cm³", "Neighbours: Co has 4 Sn at 2.61 Å, 4 Ti at 2.61 Å and 6 Co at 3.01 Å. Ti has 8 Co at 2.61 Å and 6 Sn at 3.01 Å. Sn has 8 Co at 2.61 Å and 6 Ti at 3.01 Å.", "Formation energy: −0.470 eV per atom, from ferromagnetic fcc Co (space group Fm-3m; HSEsol puts this form 172 meV per atom lower than hcp Co), ω-Ti (space group P6/mmm, ferrimagnetic in the lowest state that our search found in HSEsol, unlike the real metal; HSEsol puts this form 27 meV per atom lower than hcp Ti) and grey Sn (space group Fd-3m).", "Magnetism: ferrimagnetic, with a net moment of 2.00 μB per formula unit (μ₀M = 0.428 T). The moments within atomic spheres, whose radii are about 0.4 of each atom's shortest bond and so grow with it, are Co 1.48, Ti −0.50 μB. This order is the lowest that a search in r²SCAN found from eight collinear starts. In r²SCAN itself, the best order with opposed spins lies 122 meV per Co above parallel spins.", "r²SCAN had relaxed the crystal to 13.88 Å³ per atom.", "Band gap (HSEsol): none, so it is a metal."]}, "run_times": {"this_calculation": ["r²SCAN single point, 13 runs: from 3 s (4 atoms, 8×8×8 k-mesh, light settings) to 14 s (8 atoms, 768 k-points, spin-polarised) on 4 vCPUs, summing to 92 s.", "r²SCAN single point, 2 runs (spin-polarised): 11 s (8 atoms, 864 k-points) and 12 s (16 atoms, 384 k-points) on 16 vCPUs (AMD EPYC).", "r²SCAN relaxation (4 atoms, 9×9×9 k-mesh, spin-polarised, 4 steps): 8 s on 4 vCPUs (AMD EPYC).", "r²SCAN relaxation, 5 runs (spin-polarised): from 18 s (8 atoms, 392 k-points, 5 steps) to 54 s (16 atoms, 243 k-points, 6 steps) on 16 vCPUs, summing to 2.4 min.", "r²SCAN single point (4 atoms, 8×8×8 k-mesh, spin-polarised, light settings): 4 s on 4 vCPUs (AMD EPYC).", "HSEsol single point, 6 runs (spin-polarised): from 35 s (4 atoms, 432 k-points) to 3.7 min (8 atoms, 216 k-points) on 16 vCPUs (AMD EPYC), summing to 9.0 min.", "HSEsol relaxation, 2 runs (4 atoms, 432 k-points, spin-polarised, 4 steps): 2.9 to 3.6 min each on 16 vCPUs.", "Together these used 5.0 vCPU-hours."]}}